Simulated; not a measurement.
{"formula": "CoMn5O12", "space_group": "C2/m", "property": "relaxed structure and formation energy", "method": {"name": "r²SCAN+U+rVV10 (U = 2.3 eV on Co and 1.7 eV on Mn)", "program": "dft", "known_error": "On oxides and halides with a U in our tests, it missed measured formation enthalpies by 0.03 eV per atom and volumes by 2% on average. Its competing phases and elements may have used any of our builds. Put on one zero, their energies agreed within 0.13 meV per atom in nine of ten, but about one magnetic run in fifty ended in another state."}, "notes": ["A learned potential took the relaxation's first steps, and DFT finished it. No distortion of lower symmetry was looked for, except any that an order of spins or orbitals brings, so the crystal may be unstable against one.", "The hull is built from a list of measured and predicted phases of these elements, in the same method. Most of those were relaxed by a learned potential and then loosely by DFT, which in a few left the potential's cell as it was.", "The energies of the metals with a U, and of O₂, F₂ and Cl₂, each have a shift that is fitted to measured formation enthalpies.", "A label such as Mn1 counts that element's sites, in the structure's order.", "The formation energy is relative to Co's fitted energy, Mn's fitted energy and O₂'s fitted energy.", "Our list of phases has no other structure of this formula, so none was compared.", "In our tests on oxides, the gap in r²SCAN with a U missed measured ones by 0.5 eV on average, and was about as often too wide as too narrow.", "r²SCAN+U+rVV10 can choose the wrong magnetic order, or give one to a crystal that really has none."], "caution": "Some of these results are doubtful; see the notes after them.", "values": {"formation_energy_eV_per_atom": -1.611, "energy_above_hull_meV_per_atom": 97, "band_gap_eV": 1.76, "density_g_per_cm3": 4.68, "volume_Å3_per_atom": 10.35, "magnetic_order": "ferromagnetic", "kind_of_order_is_decided_in_this_method": true, "net_moment_μB_per_formula_unit": 16.0, "dimensions_of_bonding": 2, "is_polar": false, "nearest_neighbours_Å": {"Co–O": 1.89, "Mn–O": 1.9}, "neighbours": {"Co": "6 O at 1.89 Å [CoO₆ octahedron, angles 83 to 97°]", "Mn1, Mn2 and Mn3": "6 O at 1.90 Å [MnO₆ octahedron, angles 82 to 98°]", "O1 and O4": "3 Mn at 1.90 Å", "O2 and O3": "1 Co at 1.89 Å and 2 Mn at 1.90 Å"}, "shortest_distances_of_other_pairs_Å": {"Co–Mn": 2.85, "Mn–Mn": 2.85}, "lowest_mixture_of_other_formulas": [{"formula": "MnO2", "space_group": "P4_2/mnm", "share_of_atoms": 0.833, "formation_energy_eV_per_atom": -1.849, "structure_is_from": "the Materials Project"}, {"formula": "Co3O4", "space_group": "Fd-3m", "share_of_atoms": 0.13, "formation_energy_eV_per_atom": -1.294, "structure_is_from": "the Materials Project"}, {"formula": "O2", "share_of_atoms": 0.037}], "energy_above_that_mixture_meV_per_atom": 97}, "structure": {"cell": {"a": 4.944, "b": 8.564, "c": 8.955, "beta": 79.4}, "sites": [["Co", "2a", 0, 0, 0], ["Mn", "2d", 0, 0.5, 0.5], ["Mn", "4g", 0, 0.3333, 0], ["Mn", "4h", 0, 0.1667, 0.5], ["O", "4i", 0.2028, 0, 0.3922], ["O", "4i", 0.3663, 0, 0.8933], ["O", "8j", 0.1298, 0.1654, 0.1067], ["O", "8j", 0.2025, 0.3332, 0.3921]], "relaxed_in": "r²SCAN+U+rVV10 (U = 2.3 eV on Co and 1.7 eV on Mn)", "before_relaxation": {"source": "a calculated one from the Alexandria database", "space_group": "C2/m", "cell": {"a": 5.047, "b": 8.749, "c": 10.122, "beta": 90.04}, "sites": [["Co", "2a", 0, 0, 0], ["Mn", "2d", 0, 0.5, 0.5], ["Mn", "4g", 0, 0.3333, 0], ["Mn", "4h", 0, 0.1666, 0.5], ["O", "4i", 0.1665, 0, 0.4048], ["O", "4i", 0.3282, 0, 0.9064], ["O", "8j", 0.1642, 0.1641, 0.0936], ["O", "8j", 0.1664, 0.3333, 0.4047]]}}, "notes_on_the_results": {"notes": ["Through its 6 O, Co shares edges with 6 Mn. Through their 6 O, Mn1 and Mn3 each share edges with 6 Mn. Through its 6 O, Mn2 shares edges with 3 Co and 3 Mn.", "The strongest bonds, judged by their lengths, form layers, and the shortest contact between those is O–O at 3.00 Å.", "Occupations of the d shells' natural orbitals, out of 1 for each spin, with U = 2.3 eV on Co and 1.7 eV on Mn: Co, majority 1.00, 0.99 × 2, 0.59 × 2 and minority 0.99 × 2, 0.39 × 2, 0.13; Mn1, majority 0.99 × 3, 0.51 × 2 and minority 0.32 × 2, 0.11 × 3; Mn2, majority 0.99 × 3, 0.51 × 2 and minority 0.32 × 2, 0.11 × 2, 0.10; Mn3, majority 0.99 × 3, 0.51 × 2 and minority 0.32 × 2, 0.11 × 3.", "The electrons with a U may settle in several states, and this is the lowest that a search found in this cell.", "Whether the band gap is direct is left open, since the calculated cell is nearly 3 copies of a smaller one, whose bands it folds together."]}, "run_times": {"relaxation_and_ground_state": ["The learned potential PET-OMat, first guess at the structure, which DFT may not use (18 atoms): 11 s on 4 vCPUs (AMD EPYC).", "r²SCAN+U+rVV10 single point, 68 runs (spin-polarised): from 7 s (18 atoms, 60 k-points, light settings) to 35 s (18 atoms, 48 k-points) on 16 vCPUs, summing to 16 min.", "r²SCAN+U+rVV10 single point, 3 runs (18 atoms, light settings): from 10 s (30 k-points, spin-polarised) to 21 s (60 k-points) on 4 vCPUs (AMD EPYC), summing to 47 s.", "r²SCAN+U+rVV10 search for the lowest filling of the orbitals, 2 runs (18 atoms, 18 k-points, spin-polarised, light settings): 25 s to 1.9 min each on 4 vCPUs (AMD EPYC).", "r²SCAN+U+rVV10 relaxation, 11 runs (spin-polarised): from 13 s (18 atoms, 60 k-points, 2 steps) to 59 s (36 atoms, 128 k-points, 2 steps) on 16 vCPUs (AMD EPYC), summing to 6.8 min.", "r²SCAN+U+rVV10 single point with band energies, 4 runs (18 atoms, 256 k-points, spin-polarised): from 22 s (bands at 15 k-points) to 42 s (bands at 86 k-points) on 16 vCPUs (AMD EPYC), summing to 2.1 min.", "Together these used 7.0 vCPU-hours."]}}